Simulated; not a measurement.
{"formula": "BaGeO3", "space_group": "P-1", "property": "band gap", "method": {"name": "HSE06, without phonons or spin–orbit coupling, but for the values that name the coupling", "program": "dft", "known_error": "In our tests on crystals other than halides to which it gave 4 to 6 eV, HSE06 missed 14 measured band gaps by 0.4 eV on average, nearly always too narrow, and 28 edges of absorption by as much, either way."}, "values": {"band_gap_eV": 5.24, "gap_type": "direct", "valence_top_at": "Γ", "conduction_bottom_at": "Γ", "least_direct_gap_eV": 5.24, "band_gap_with_spin_orbit_eV": 5.23}, "structure": {"cell": {"a": 9.029, "b": 10.393, "c": 11.638, "alpha": 106.03, "beta": 90.24, "gamma": 102.19}, "sites": [["Ba", "2i", 0.0635, 0.3537, 0.1533], ["Ba", "2i", 0.1083, 0.3522, 0.5194], ["Ba", "2i", 0.2488, 0.0034, 0.0091], ["Ba", "2i", 0.2485, 0.9963, 0.506], ["Ba", "2i", 0.4127, 0.6509, 0.3406], ["Ba", "2i", 0.4219, 0.6547, 0.9813], ["Ge", "2i", 0.0036, 0.0068, 0.7512], ["Ge", "2i", 0.1007, 0.7138, 0.2146], ["Ge", "2i", 0.237, 0.2899, 0.8577], ["Ge", "2i", 0.2594, 0.7122, 0.7088], ["Ge", "2i", 0.4038, 0.2894, 0.3529], ["Ge", "2i", 0.4965, 0.9915, 0.7486], ["O", "2i", 0.0003, 0.9176, 0.8558], ["O", "2i", 0.0376, 0.0815, 0.3974], ["O", "2i", 0.0901, 0.3786, 0.8416], ["O", "2i", 0.0904, 0.6157, 0.6316], ["O", "2i", 0.1192, 0.876, 0.1856], ["O", "2i", 0.1267, 0.7322, 0.3665], ["O", "2i", 0.1807, 0.1279, 0.7467], ["O", "2i", 0.2204, 0.6154, 0.1371], ["O", "2i", 0.2459, 0.7412, 0.862], ["O", "2i", 0.2508, 0.2649, 0.9983], ["O", "2i", 0.2824, 0.3849, 0.3202], ["O", "2i", 0.3198, 0.874, 0.6795], ["O", "2i", 0.3721, 0.259, 0.4908], ["O", "2i", 0.3882, 0.1295, 0.241], ["O", "2i", 0.4035, 0.6189, 0.6512], ["O", "2i", 0.4075, 0.3895, 0.8348], ["O", "2i", 0.4585, 0.9185, 0.3547], ["O", "2i", 0.4978, 0.0815, 0.8968]], "relaxed_in": "r²SCAN", "starting_structure": "a calculated one from the Alexandria database"}, "ground_state": {"method": "r²SCAN", "program": "dft", "energy_above_hull_meV_per_atom": 6, "band_gap_eV": 4.15, "magnetic_order": "none"}, "notes_on_the_results": {"notes": ["The gap with spin–orbit coupling is HSE06's, less the 0.01 eV that the coupling takes from the gap in r²SCAN on this structure.", "The remaining notes are on the crystal's structure and ground state.", "The crystal lies 6 meV per atom above another structure of this formula, one from OQMD in space group C2/c."]}, "run_times": {"this_property": ["HSE06 single point with band energies (60 atoms, 6 k-points, bands at 6 k-points): 50 s on 32 vCPUs (AMD EPYC).", "r²SCAN+SOC single point with band energies (60 atoms, 12 k-points, with a search for the band edges over many further k-points): 99 s on 16 vCPUs (AMD EPYC).", "Together these used 53 vCPU-minutes.", "Of these, the runs added for a study of the band edges with spin–orbit coupling (methods run: r²SCAN+SOC) used 26 vCPU-minutes.", "A calculation may also rest on runs that weren't added for it."]}}